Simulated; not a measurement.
{"material": "amorphous SiO₂/largely crystalline HfO₂ with an oxide layer of 50% Ba and 50% In, at 3.6×10¹⁴ cations/cm²", "family": "thinner and thicker dipole layers between amorphous silica and largely crystalline hafnia", "design": {"dopant": "Ba", "codopant": "In", "share": 50, "cations": 4}, "added_cations_1e14_per_cm2": {"Ba": 1.81, "In": 1.81}, "method": "Learned potentials made this structure. NEP89 quenched the two films, and PET-MAD relaxed them, and then, with every mass set to 25 u, melted the middle of the stack at 5000 K, held it at 3200 K for 4.5 ps, cooled it to 1400 K in 9 ps and then to 100 K, and relaxed it. r²SCAN at 500 eV (PAW, Γ point, dipole correction) then relaxed it for up to 12 steps, towards 0.12 eV/Å. Atoms tagged 0 stayed where the potentials put them, and those tagged 2 moved as one body. The undoped stacks' and crystalline oxides' values were calculated beforehand in the DFT code, with the same PAW files. A threshold shift is the vacuum step of a blank, which is the same stack with a layer of HfO₂, less this stack's. The blank's layer has as many cations as this one. What HSE06 adds to the blank is taken from a blank with eight. No cell was tested for whether bonds still join the silica to the hafnia.", "check_against_measurements": "At this dose the method failed its check. With La, Al and Y, mean shifts from the blank were 0.165 V off, where predicting no shift gives 0.166, though the three came out in the measured order. From the stack with no layer, which wasn't the check's zero, they were 0.05 V off. The measured values were interpolated or scaled from other doses, and the other elements and quantities are unchecked at this one. No measured shift was compared for Ba. No measured shift was compared for In.", "limits": "There is no silicon channel, gate metal or fixed charge, and the layer was put at the interface by hand. The potentials have no explicit long-range electrostatics. PET-MAD's energies favour large dipoles more than r²SCAN's do, so it probably exaggerates differences between layers. The slab's free faces can set its gap. The melt's height is fixed by an assumed volume for each oxide, which the added thickness mostly repeats.", "note": "This is one small glass. Its step scatters from glass to glass by 0.6 to 1.2 V, depending on the layer, so only the mean of many is a prediction. A state's shares are as the DFT code divides it among the atoms, and another division would give other shares.", "zero_of_the_shifts": "The blank only adds HfO₂ to HfO₂, which should shift nothing, yet its vacuum step lies 0.21 ± 0.05 V from that of the stack with no layer, for an unknown cause. So the zero of these shifts is unsure by about that much, and those from the blank were mostly more negative than the measured ones.", "threshold_shift_of_all_cells_V": {"mean": -0.468, "standard_error": 0.082, "cells": 128, "mean_from_the_stack_with_no_layer": -0.255}, "r2SCAN": {"vacuum_step_hafnia_less_silica_eV": -2.325, "slab_gap_eV": 3.476, "highest_filled_state_shares": {"Si": 0.03, "O": 0.94, "Hf": 0.0, "Ba": 0.02, "In": 0.0}, "lowest_empty_state_shares": {"Si": 0.0, "O": 0.44, "Hf": 0.46, "Ba": 0.0, "In": 0.09}, "threshold_shift_V": 0.353, "largest_force_left_eV_per_angstrom": 0.575, "dopants": {"Ba": {"effective_coordination_number": 2.74, "oxygen_bond_angstrom": 2.584, "share_of_its_oxygens_on_Si": 0.83, "share_of_its_oxygens_on_Hf": 0.17}, "In": {"effective_coordination_number": 4.69, "oxygen_bond_angstrom": 2.116, "share_of_its_oxygens_on_Si": 0.2, "share_of_its_oxygens_on_Hf": 0.9}}, "Si_O_Si_bridges": 42, "oxygens_on_one_Si": 12, "O_O_bonds": 0}, "structure_from_the_learned_potentials": {"cell_angstrom": [10.5, 10.5, 28.0], "elements": "Si O O O O O Si Si Si O O Si O O O O Si O Si O O Si Si O O O Si O O Si O O Si Si O Si O Si O O Si Si Si O O O O O Si O O O O O O O O O Si O O O Si O Si O Si O O O Si O Hf Hf Hf O O O O O O O O O O O O Hf Hf Hf O O Hf Hf Hf O Hf Hf O Hf Hf O O O O O Hf O O O Hf Hf O Hf O O O Hf O Hf O O O O O O O O Hf O O O O O O Hf Hf Hf O Hf O O O O O O Ba O Ba In In O O", "tags": "111000101110100101011000000101000111100011001001010100101011011010010101222211222112211111121122212121211122111121112212211112222212212122211122111111111", "positions_angstrom": [[9.895, 5.942, 11.078], [8.888, 5.287, 9.978], [1.302, 2.021, 17.01], [1.648, 9.165, 5.702], [3.771, 7.743, 5.324], [7.476, 1.032, 5.965], [10.434, 3.336, 12.653], [8.667, 5.42, 8.378], [9.524, 7.406, 13.547], [0.195, 2.252, 11.493], [3.866, 4.269, 13.482], [5.131, 8.196, 6.111], [9.925, 0.092, 12.729], [7.151, 5.95, 8.258], [3.136, 3.356, 7.267], [6.591, 1.491, 10.452], [9.757, 3.975, 6.356], [0.51, 8.014, 13.44], [4.71, 3.02, 7.239], [1.29, 3.197, 13.569], [2.029, 4.507, 9.405], [0.182, 9.459, 6.318], [2.316, 7.725, 6.02], [6.136, 0.165, 7.987], [9.752, 8.157, 5.98], [8.655, 4.036, 7.544], [6.038, 0.501, 6.427], [1.932, 0.199, 11.64], [9.465, 2.635, 5.55], [2.161, 5.898, 10.371], [4.958, 1.707, 6.301], [1.26, 6.576, 5.601], [10.224, 6.617, 6.165], [2.884, 2.965, 13.437], [1.474, 7.569, 16.752], [4.662, 2.954, 15.57], [7.889, 0.699, 14.431], [5.891, 5.716, 7.269], [1.317, 1.88, 8.569], [0.708, 3.971, 7.073], [5.561, 1.156, 9.303], [3.506, 5.885, 13.299], [0.189, 0.71, 8.727], [9.818, 6.382, 7.737], [4.122, 0.635, 9.986], [0.458, 9.828, 7.894], [9.933, 0.17, 5.602], [5.943, 2.797, 14.623], [9.016, 1.282, 6.318], [10.477, 4.784, 12.006], [6.062, 6.858, 6.095], [10.312, 0.154, 10.162], [9.345, 1.273, 7.939], [4.539, 5.926, 8.161], [3.248, 7.066, 9.936], [2.402, 7.455, 7.63], [9.054, 6.922, 12.054], [9.585, 5.311, 5.427], [0.384, 0.646, 11.571], [2.588, 5.664, 11.921], [4.741, 8.423, 7.682], [3.452, 2.2, 12.112], [9.097, 10.206, 14.057], [5.104, 2.772, 8.783], [3.532, 0.602, 11.541], [5.697, 9.625, 5.604], [1.774, 3.389, 8.138], [0.68, 6.587, 10.35], [5.662, 4.224, 6.669], [4.562, 4.394, 16.381], [3.788, 7.325, 8.437], [4.412, 10.246, 12.505], [4.599, 4.352, 22.236], [8.099, 9.605, 22.254], [6.349, 1.688, 21.14], [8.099, 0.573, 20.862], [1.054, 4.877, 16.766], [4.684, 1.933, 16.923], [6.35, 8.31, 22.624], [4.6, 3.099, 20.651], [8.103, 8.354, 20.669], [10.189, 10.31, 15.276], [0.798, 10.161, 17.662], [6.347, 5.5, 22.669], [6.346, 0.254, 22.676], [9.702, 3.081, 15.946], [3.036, 9.672, 18.63], [2.765, 5.969, 16.742], [6.511, 0.416, 17.661], [4.664, 8.431, 18.486], [5.036, 9.807, 16.927], [4.599, 0.572, 20.854], [9.526, 5.158, 16.349], [7.948, 2.694, 14.977], [4.598, 9.606, 22.251], [1.098, 0.573, 20.855], [1.099, 4.354, 22.242], [6.305, 5.774, 17.174], [4.601, 8.352, 20.668], [4.472, 3.259, 18.582], [8.097, 4.352, 22.24], [8.956, 3.163, 13.305], [2.849, 0.256, 22.672], [9.936, 7.591, 18.998], [8.087, 6.781, 17.082], [2.888, 4.489, 18.41], [2.85, 6.942, 21.149], [9.845, 3.06, 22.615], [4.824, 6.722, 13.11], [7.54, 4.502, 16.071], [1.041, 3.474, 18.384], [1.283, 8.45, 18.578], [9.852, 8.312, 22.625], [8.082, 8.233, 18.54], [9.876, 1.926, 18.889], [2.784, 10.059, 15.523], [8.1, 5.828, 20.856], [9.848, 1.691, 21.144], [4.673, 6.999, 16.916], [9.85, 6.943, 21.15], [2.851, 5.501, 22.669], [2.884, 7.145, 18.932], [8.401, 9.947, 17.513], [9.666, 4.522, 18.357], [2.932, 1.935, 19.001], [2.85, 3.061, 22.607], [1.094, 3.1, 20.658], [9.85, 0.256, 22.676], [2.849, 1.689, 21.138], [8.098, 3.1, 20.654], [9.49, 6.239, 14.663], [9.849, 5.501, 22.67], [1.1, 5.825, 20.855], [2.75, 6.275, 14.721], [1.099, 8.351, 20.668], [9.92, 1.029, 17.006], [1.099, 9.607, 22.25], [6.35, 6.943, 21.148], [6.348, 3.058, 22.609], [2.792, 0.572, 17.192], [6.229, 1.844, 19.053], [6.226, 4.387, 18.564], [4.6, 5.825, 20.851], [2.849, 8.313, 22.622], [6.392, 9.505, 19.036], [8.505, 8.672, 13.937], [6.04, 3.532, 11.572], [6.33, 7.037, 18.938], [5.362, 8.936, 14.198], [1.325, 8.812, 15.056], [8.038, 3.234, 18.577], [3.326, 2.324, 14.88], [7.83, 1.834, 16.92]]}, "structure_after_r2SCAN": {"cell_angstrom": [10.5, 10.5, 28.0], "elements": "Si O O O O O Si Si Si O O Si O O O O Si O Si O O Si Si O O O Si O O Si O O Si Si O Si O Si O O Si Si Si O O O O O Si O O O O O O O O O Si O O O Si O Si O Si O O O Si O Hf Hf Hf O O O O O O O O O O O O Hf Hf Hf O O Hf Hf Hf O Hf Hf O Hf Hf O O O O O Hf O O O Hf Hf O Hf O O O Hf O Hf O O O O O O O O Hf O O O O O O Hf Hf Hf O Hf O O O O O O Ba O Ba In In O O", "tags": "111000101110100101011000000101000111100011001001010100101011011010010101222211222112211111121122212121211122111121112212211112222212212122211122111111111", "positions_angstrom": [[10.103, 5.439, 11.063], [8.947, 5.171, 9.953], [2.043, 1.143, 16.887], [1.648, 9.165, 5.702], [3.771, 7.743, 5.324], [7.476, 1.032, 5.965], [10.842, 2.916, 12.684], [8.667, 5.42, 8.378], [10.017, 6.614, 13.673], [0.644, 1.479, 12.07], [4.312, 3.779, 13.14], [5.131, 8.196, 6.111], [10.229, -0.93, 12.5], [7.151, 5.95, 8.258], [3.136, 3.356, 7.267], [6.647, 1.515, 10.442], [9.757, 3.975, 6.356], [0.952, 7.236, 13.361], [4.71, 3.02, 7.239], [1.723, 3.192, 13.546], [2.115, 4.474, 9.365], [0.182, 9.459, 6.318], [2.316, 7.725, 6.02], [6.136, 0.165, 7.987], [9.752, 8.157, 5.98], [8.655, 4.036, 7.544], [6.038, 0.501, 6.427], [2.134, -0.495, 11.222], [9.465, 2.635, 5.55], [2.318, 5.789, 10.38], [4.958, 1.707, 6.301], [1.26, 6.576, 5.601], [10.224, 6.617, 6.165], [3.227, 2.572, 13.339], [2.145, 6.682, 16.666], [5.2, 2.273, 15.427], [8.522, -0.071, 14.366], [5.891, 5.716, 7.269], [1.317, 1.88, 8.569], [0.708, 3.971, 7.073], [5.62, 1.166, 9.293], [4.031, 5.414, 13.052], [0.189, 0.71, 8.727], [9.818, 6.382, 7.737], [4.262, 0.436, 9.897], [0.458, 9.828, 7.894], [9.933, 0.17, 5.602], [6.493, 2.07, 14.503], [9.016, 1.282, 6.318], [10.716, 4.0, 11.48], [6.062, 6.858, 6.095], [10.275, 0.16, 10.153], [9.345, 1.273, 7.939], [4.539, 5.926, 8.161], [3.269, 7.059, 9.946], [2.402, 7.455, 7.63], [9.303, 6.058, 12.322], [9.585, 5.311, 5.427], [0.624, -0.026, 11.51], [2.901, 5.406, 11.845], [4.741, 8.423, 7.682], [3.429, 1.576, 12.123], [9.697, 9.368, 14.008], [5.104, 2.772, 8.783], [3.67, 0.106, 11.387], [5.697, 9.625, 5.604], [1.774, 3.389, 8.138], [0.795, 6.367, 10.531], [5.662, 4.224, 6.669], [5.244, 3.72, 16.226], [3.788, 7.325, 8.437], [4.566, 9.669, 12.272], [5.342, 3.41, 22.114], [8.842, 8.662, 22.132], [7.092, 0.745, 21.017], [8.842, -0.37, 20.74], [1.854, 3.986, 16.665], [5.207, 1.202, 16.713], [7.093, 7.368, 22.501], [5.343, 2.157, 20.529], [8.845, 7.412, 20.547], [10.917, 9.564, 15.075], [1.521, 9.288, 17.539], [7.09, 4.557, 22.547], [7.088, -0.689, 22.553], [10.404, 2.172, 15.775], [3.735, 8.744, 18.546], [3.512, 5.158, 16.788], [7.294, -0.494, 17.518], [5.396, 7.589, 18.379], [5.659, 9.084, 16.876], [5.342, -0.371, 20.732], [10.322, 4.187, 16.249], [8.498, 1.913, 14.884], [5.341, 8.664, 22.129], [1.841, -0.369, 20.733], [1.842, 3.411, 22.119], [7.02, 4.927, 17.099], [5.344, 7.409, 20.546], [5.198, 2.348, 18.483], [8.84, 3.409, 22.118], [9.37, 2.88, 13.383], [3.592, -0.686, 22.55], [10.667, 6.666, 18.897], [8.795, 5.903, 16.992], [3.647, 3.596, 18.338], [3.593, 6.0, 21.026], [10.588, 2.118, 22.492], [5.448, 6.051, 12.676], [8.252, 3.613, 16.079], [1.81, 2.535, 18.287], [1.972, 7.583, 18.45], [10.595, 7.37, 22.503], [8.837, 7.328, 18.41], [10.624, 1.029, 18.77], [3.462, 9.183, 15.377], [8.842, 4.885, 20.734], [10.591, 0.748, 21.021], [5.422, 6.218, 16.827], [10.593, 6.001, 21.027], [3.594, 4.558, 22.547], [3.594, 6.21, 18.759], [9.164, 9.056, 17.384], [10.44, 3.616, 18.252], [3.654, 1.017, 18.896], [3.593, 2.118, 22.485], [1.837, 2.158, 20.535], [10.593, -0.687, 22.554], [3.592, 0.747, 21.016], [8.841, 2.158, 20.532], [10.212, 5.413, 14.71], [10.592, 4.558, 22.547], [1.843, 4.882, 20.733], [3.472, 5.895, 14.545], [1.842, 7.408, 20.545], [10.665, 0.167, 16.821], [1.842, 8.665, 22.128], [7.092, 6.0, 21.026], [7.09, 2.116, 22.486], [3.521, -0.356, 17.08], [6.922, 0.899, 18.908], [6.934, 3.475, 18.451], [5.343, 4.883, 20.728], [3.592, 7.37, 22.499], [7.15, 8.588, 18.879], [9.041, 7.859, 14.166], [6.627, 3.658, 11.516], [7.059, 6.132, 18.855], [5.797, 8.382, 13.803], [2.135, 7.78, 14.848], [8.78, 2.365, 18.459], [3.778, 1.945, 14.745], [8.545, 0.992, 16.824]]}, "run_times": ["melt and quench of 2 cells with the learned potential PET-MAD, 64 runs (153 atoms): 2,117 to 4,718 s each on 4 vCPUs (AMD EPYC, Intel Xeon).", "r²SCAN relaxation, 128 runs (153 atoms): 93 to 873 s each on 16 vCPUs (AMD EPYC, Intel Xeon).", "HSE06 single point, 4 runs (153 atoms): 339 to 853 s each on 16 vCPUs (AMD EPYC, Intel Xeon)."]}